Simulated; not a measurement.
{"material": "amorphous SiO₂/largely crystalline HfO₂ with an oxide layer of 50% Ge and 50% Li, at 3.6×10¹⁴ cations/cm²", "family": "thinner and thicker dipole layers between amorphous silica and largely crystalline hafnia", "design": {"dopant": "Li", "codopant": "Ge", "share": 50, "cations": 4}, "added_cations_1e14_per_cm2": {"Ge": 1.81, "Li": 1.81}, "method": "Learned potentials made this structure. NEP89 quenched the two films, and PET-MAD relaxed them, and then, with every mass set to 25 u, melted the middle of the stack at 5000 K, held it at 3200 K for 4.5 ps, cooled it to 1400 K in 9 ps and then to 100 K, and relaxed it. r²SCAN at 500 eV (PAW, Γ point, dipole correction) then relaxed it for up to 12 steps, towards 0.12 eV/Å. Atoms tagged 0 stayed where the potentials put them, and those tagged 2 moved as one body. The undoped stacks' and crystalline oxides' values were calculated beforehand in the DFT code, with the same PAW files. A threshold shift is the vacuum step of a blank, which is the same stack with a layer of HfO₂, less this stack's. The blank's layer has as many cations as this one. What HSE06 adds to the blank is taken from a blank with eight. No cell was tested for whether bonds still join the silica to the hafnia.", "check_against_measurements": "At this dose the method failed its check. With La, Al and Y, mean shifts from the blank were 0.165 V off, where predicting no shift gives 0.166, though the three came out in the measured order. From the stack with no layer, which wasn't the check's zero, they were 0.05 V off. The measured values were interpolated or scaled from other doses, and the other elements and quantities are unchecked at this one. No measured shift was compared for Ge. No measured shift was compared for Li.", "limits": "There is no silicon channel, gate metal or fixed charge, and the layer was put at the interface by hand. The potentials have no explicit long-range electrostatics. PET-MAD's energies favour large dipoles more than r²SCAN's do, so it probably exaggerates differences between layers. The slab's free faces can set its gap. The melt's height is fixed by an assumed volume for each oxide, which the added thickness mostly repeats.", "note": "This is one small glass. Its step scatters from glass to glass by 0.6 to 1.2 V, depending on the layer, so only the mean of many is a prediction. A state's shares are as the DFT code divides it among the atoms, and another division would give other shares.", "zero_of_the_shifts": "The blank only adds HfO₂ to HfO₂, which should shift nothing, yet its vacuum step lies 0.21 ± 0.05 V from that of the stack with no layer, for an unknown cause. So the zero of these shifts is unsure by about that much, and those from the blank were mostly more negative than the measured ones.", "threshold_shift_of_all_cells_V": {"mean": -0.476, "standard_error": 0.076, "cells": 126, "mean_from_the_stack_with_no_layer": -0.257}, "r2SCAN": {"vacuum_step_hafnia_less_silica_eV": -0.969, "slab_gap_eV": 4.222, "highest_filled_state_shares": {"O": 0.95, "Si": 0.0, "Hf": 0.05, "Ge": 0.0, "Li": 0.0}, "lowest_empty_state_shares": {"O": 0.45, "Si": 0.02, "Hf": 0.5, "Ge": 0.02, "Li": 0.01}, "threshold_shift_V": -0.018, "largest_force_left_eV_per_angstrom": 0.087, "dopants": {"Ge": {"effective_coordination_number": 3.97, "oxygen_bond_angstrom": 1.747, "share_of_its_oxygens_on_Si": 0.25, "share_of_its_oxygens_on_Hf": 0.75}, "Li": {"effective_coordination_number": 3.3, "oxygen_bond_angstrom": 1.999, "share_of_its_oxygens_on_Si": 0.17, "share_of_its_oxygens_on_Hf": 1.0}}, "Si_O_Si_bridges": 42, "oxygens_on_one_Si": 12, "O_O_bonds": 0}, "structure_from_the_learned_potentials": {"cell_angstrom": [10.5, 10.5, 27.0], "elements": "O O Si O O O O O O Si Si O Si Si Si O O O Si O O O Si O O O Si Si O O Si O O O Si O Si O O Si O O O O O Si O Si O Si Si O O Si Si Si O O O O O Si O O O O Si Si O O O O Hf Hf O Hf O O Hf O Hf O O Hf Hf O Hf O Hf O O O O O O Hf O O O O O Hf O Hf O O Hf Hf O O Hf O O O O O O O O O Hf O O O O Hf O O Hf Hf Hf O O Hf O Hf Hf O O O O O Hf O Ge O O O Ge Li O Li O", "tags": "100001000111110101000100000111101001000111011101100111001001000100101010111212121111222121222211111122111121212122212122121122121111222222221122111111111", "positions_angstrom": [[5.219, 4.351, 10.021], [2.27, 1.735, 8.235], [4.449, 5.534, 6.037], [8.019, 7.15, 5.045], [8.524, 3.012, 6.269], [10.387, 5.143, 10.327], [5.318, 6.712, 5.296], [0.569, 9.319, 8.485], [6.514, 10.289, 7.535], [2.652, 0.72, 9.455], [2.284, 7.604, 11.78], [5.717, 8.657, 9.538], [8.884, 0.376, 14.723], [1.292, 10.246, 12.015], [6.81, 8.898, 8.352], [7.77, 10.467, 13.593], [5.598, 1.404, 5.672], [8.324, 9.042, 8.981], [6.651, 0.181, 5.937], [6.735, 7.722, 7.242], [9.37, 0.597, 7.688], [2.07, 3.168, 12.446], [8.494, 4.187, 7.382], [1.124, 5.967, 8.16], [9.398, 8.479, 6.736], [2.342, 7.92, 7.014], [1.857, 1.486, 6.647], [9.859, 3.611, 10.045], [3.266, 1.903, 10.436], [2.378, 6.386, 12.84], [7.889, 3.775, 12.443], [7.057, 4.287, 8.082], [4.474, 4.574, 12.704], [2.818, 5.676, 5.943], [5.484, 4.293, 8.427], [2.435, 5.538, 15.816], [4.62, 2.615, 6.17], [8.17, 0.663, 5.5], [8.886, 5.684, 6.966], [5.186, 8.262, 11.024], [1.126, 8.654, 12.243], [5.265, 6.676, 11.196], [1.88, 10.378, 6.415], [3.63, 8.531, 11.506], [0.636, 2.644, 10.333], [1.315, 5.652, 9.723], [4.791, 5.529, 7.632], [2.15, 3.053, 10.806], [6.116, 9.16, 12.007], [1.972, 9.331, 7.648], [1.638, 6.504, 6.694], [8.663, 3.204, 11.084], [0.116, 0.725, 12.514], [5.409, 5.097, 11.466], [9.27, 1.555, 6.365], [6.573, 7.714, 5.623], [1.836, 7.03, 10.346], [0.367, 1.914, 6.088], [4.869, 4.063, 5.437], [9.74, 1.77, 14.705], [4.868, 2.918, 7.771], [9.285, 6.987, 6.083], [3.149, 9.836, 8.64], [6.95, 4.948, 11.882], [9.59, 3.572, 8.41], [6.321, 9.27, 5.15], [6.289, 9.864, 13.439], [9.541, 9.507, 7.992], [1.613, 0.04, 10.483], [3.066, 2.214, 5.85], [2.419, 4.496, 10.101], [0.346, 6.641, 5.692], [5.122, 4.97, 17.651], [8.651, 6.043, 17.247], [9.96, 9.667, 14.786], [3.291, 0.833, 20.418], [8.076, 0.46, 16.112], [8.54, 9.924, 19.939], [3.467, 10.089, 14.756], [6.789, 7.52, 21.953], [2.734, 4.697, 13.815], [1.139, 2.996, 17.155], [10.448, 5.789, 18.216], [5.126, 10.314, 17.816], [10.29, 6.08, 20.429], [3.286, 4.706, 21.903], [8.544, 3.416, 21.526], [2.302, 8.395, 14.833], [5.042, 8.667, 21.523], [3.519, 2.991, 14.844], [1.542, 7.196, 20.137], [5.039, 1.951, 20.132], [5.041, 7.199, 20.135], [3.288, 9.957, 21.886], [4.038, 9.142, 16.547], [8.495, 9.965, 17.81], [7.621, 6.709, 15.611], [2.469, 0.276, 13.062], [5.002, 6.593, 16.299], [4.759, 1.102, 16.183], [10.289, 7.519, 21.952], [3.29, 6.08, 20.429], [0.874, 3.846, 14.464], [2.916, 2.075, 16.866], [5.153, 0.509, 13.747], [9.006, 4.228, 16.331], [6.79, 6.083, 20.426], [5.491, 2.52, 14.758], [10.294, 2.266, 21.946], [9.03, 4.503, 13.328], [8.54, 8.67, 21.524], [2.008, 0.794, 15.487], [8.545, 4.675, 19.946], [1.544, 1.95, 20.127], [1.536, 9.922, 19.939], [6.959, 2.824, 13.394], [6.793, 9.962, 21.895], [10.132, 0.508, 18.186], [5.046, 9.923, 19.94], [10.295, 4.708, 21.904], [1.088, 1.814, 13.87], [3.29, 2.263, 21.953], [3.272, 0.693, 18.278], [3.289, 6.136, 18.252], [5.036, 4.672, 19.947], [5.04, 3.416, 21.528], [10.218, 6.276, 15.271], [6.791, 4.709, 21.897], [0.232, 8.133, 15.662], [3.056, 7.377, 16.526], [1.654, 4.781, 17.802], [6.884, 5.824, 18.24], [8.539, 7.199, 20.135], [10.292, 0.831, 20.42], [6.79, 2.269, 21.949], [1.541, 8.666, 21.524], [6.79, 0.834, 20.421], [3.293, 7.516, 21.955], [10.29, 9.96, 21.894], [8.542, 1.95, 20.133], [3.544, 3.665, 17.852], [1.415, 8.195, 17.259], [1.543, 3.415, 21.525], [1.541, 4.671, 19.944], [9.828, 4.604, 14.837], [5.79, 8.718, 14.543], [5.832, 3.766, 16.241], [9.244, 8.152, 17.154], [6.31, 7.743, 15.942], [9.833, 2.208, 16.926], [6.832, 0.667, 18.355], [1.274, 9.896, 18.153], [6.532, 8.818, 17.322]]}, "structure_after_r2SCAN": {"cell_angstrom": [10.5, 10.5, 27.0], "elements": "O O Si O O O O O O Si Si O Si Si Si O O O Si O O O Si O O O Si Si O O Si O O O Si O Si O O Si O O O O O Si O Si O Si Si O O Si Si Si O O O O O Si O O O O Si Si O O O O Hf Hf O Hf O O Hf O Hf O O Hf Hf O Hf O Hf O O O O O O Hf O O O O O Hf O Hf O O Hf Hf O O Hf O O O O O O O O O Hf O O O O Hf O O Hf Hf Hf O O Hf O Hf Hf O O O O O Hf O Ge O O O Ge Li O Li O", "tags": "100001000111110101000100000111101001000111011101100111001001000100101010111212121111222121222211111122111121212122212122121122121111222222221122111111111", "positions_angstrom": [[5.301, 4.425, 10.038], [2.27, 1.735, 8.235], [4.449, 5.534, 6.037], [8.019, 7.15, 5.045], [8.524, 3.012, 6.269], [10.549, 5.176, 10.326], [5.318, 6.712, 5.296], [0.569, 9.319, 8.485], [6.514, 10.289, 7.535], [2.719, 0.741, 9.43], [2.463, 7.745, 11.71], [5.729, 8.598, 9.502], [9.275, 0.597, 14.462], [1.506, 10.381, 12.035], [6.81, 8.898, 8.352], [8.2, 10.687, 13.27], [5.598, 1.404, 5.672], [8.322, 9.046, 8.977], [6.651, 0.181, 5.937], [6.735, 7.722, 7.242], [9.37, 0.597, 7.688], [2.372, 3.313, 12.32], [8.494, 4.187, 7.382], [1.124, 5.967, 8.16], [9.398, 8.479, 6.736], [2.342, 7.92, 7.014], [1.857, 1.486, 6.647], [10.051, 3.649, 9.983], [3.423, 1.931, 10.336], [2.685, 6.487, 12.688], [8.24, 3.947, 12.328], [7.057, 4.287, 8.082], [4.933, 4.507, 12.8], [2.818, 5.676, 5.943], [5.484, 4.293, 8.427], [2.916, 5.772, 15.615], [4.62, 2.615, 6.17], [8.17, 0.663, 5.5], [8.886, 5.684, 6.966], [5.358, 8.311, 11.044], [1.334, 8.781, 12.284], [5.427, 6.737, 11.361], [1.88, 10.378, 6.415], [3.811, 8.651, 11.45], [0.855, 2.72, 10.231], [1.447, 5.738, 9.713], [4.791, 5.529, 7.632], [2.362, 3.14, 10.702], [6.372, 9.267, 11.872], [1.972, 9.331, 7.648], [1.638, 6.504, 6.694], [8.931, 3.197, 11.057], [0.406, 0.942, 12.526], [5.684, 5.149, 11.457], [9.27, 1.555, 6.365], [6.573, 7.714, 5.623], [1.931, 7.15, 10.303], [0.367, 1.914, 6.088], [4.869, 4.063, 5.437], [10.098, 2.015, 14.633], [4.868, 2.918, 7.771], [9.285, 6.987, 6.083], [3.149, 9.836, 8.64], [7.265, 5.041, 11.661], [9.59, 3.572, 8.41], [6.321, 9.27, 5.15], [6.696, 10.108, 13.218], [9.541, 9.507, 7.992], [1.692, 0.089, 10.471], [3.066, 2.214, 5.85], [2.595, 4.6, 10.001], [0.346, 6.641, 5.692], [5.599, 5.254, 17.409], [9.155, 6.365, 17.091], [10.399, 9.924, 14.581], [3.852, 1.156, 20.153], [8.396, 0.528, 15.806], [9.101, 10.248, 19.674], [3.924, 10.358, 14.581], [7.35, 7.843, 21.687], [3.023, 4.87, 13.733], [1.596, 3.292, 16.938], [10.986, 6.102, 17.975], [5.691, 10.646, 17.536], [10.851, 6.404, 20.164], [3.847, 5.03, 21.638], [9.104, 3.739, 21.26], [2.847, 8.605, 14.591], [5.602, 8.991, 21.258], [3.674, 3.095, 14.668], [2.102, 7.52, 19.872], [5.6, 2.275, 19.867], [5.602, 7.522, 19.869], [3.849, 10.28, 21.621], [4.524, 9.43, 16.366], [9.023, 10.247, 17.549], [8.151, 7.009, 15.416], [2.766, 0.439, 12.953], [5.51, 6.882, 16.06], [5.194, 1.403, 15.894], [10.85, 7.842, 21.687], [3.851, 6.403, 20.164], [1.182, 4.083, 14.299], [3.353, 2.333, 16.687], [5.542, 0.755, 13.458], [9.43, 4.556, 16.157], [7.35, 6.406, 20.161], [5.739, 2.87, 14.41], [10.855, 2.59, 21.681], [9.341, 4.812, 13.139], [9.101, 8.994, 21.259], [2.413, 0.932, 15.419], [9.106, 4.998, 19.681], [2.105, 2.274, 19.862], [2.097, 10.246, 19.674], [7.39, 2.993, 13.307], [7.354, 10.286, 21.63], [10.642, 0.817, 17.872], [5.607, 10.247, 19.675], [10.856, 5.032, 21.638], [1.47, 2.02, 13.85], [3.851, 2.586, 21.687], [3.842, 0.971, 18.056], [3.83, 6.422, 17.998], [5.597, 4.996, 19.682], [5.601, 3.739, 21.262], [10.72, 6.559, 14.992], [7.352, 5.033, 21.632], [0.73, 8.4, 15.411], [3.572, 7.67, 16.29], [2.162, 5.061, 17.568], [7.366, 6.114, 17.993], [9.1, 7.523, 19.87], [10.853, 1.155, 20.154], [7.351, 2.592, 21.683], [2.102, 8.99, 21.258], [7.351, 1.157, 20.155], [3.854, 7.84, 21.69], [10.851, 10.284, 21.629], [9.103, 2.274, 19.867], [4.021, 3.934, 17.642], [1.919, 8.463, 17.007], [2.104, 3.738, 21.26], [2.102, 4.994, 19.679], [10.172, 4.921, 14.629], [6.275, 9.038, 14.409], [6.116, 4.086, 15.884], [9.775, 8.428, 16.933], [6.83, 8.029, 15.762], [10.294, 2.557, 16.731], [7.39, 1.003, 18.09], [1.805, 10.174, 17.87], [7.026, 9.056, 17.185]]}, "run_times": ["melt and quench of 2 cells with the learned potential PET-MAD, 64 runs (153 atoms): 1,897 to 5,195 s each on 4 vCPUs (AMD EPYC, Intel Xeon).", "r²SCAN relaxation, 127 runs (153 atoms): 91 to 842 s each on 16 vCPUs (AMD EPYC, Intel Xeon).", "HSE06 single point, 4 runs (153 atoms): 380 to 517 s each on 16 vCPUs (AMD EPYC)."]}